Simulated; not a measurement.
{"formula": "NiTiO3", "space_group": "R-3", "property": "the electronic and static permittivities, Born charges and optical vibrations at Γ", "method": {"name": "the dielectric response, starting from the crystal as relaxed in r²SCAN+D3", "program": "our DFT code", "run_in": "PBEsol+U", "as_run": ["Perturbation theory here doesn't take r²SCAN+D3 with spin, so the crystal was relaxed again in PBEsol+U, with a U of 6.2 eV on Ni. Its cell is then 1.3% larger, and its gap on the k-mesh is 3.05 eV."], "in_general": "Perturbation theory gives the electronic permittivity and Born charges, without dispersion corrections. Where it can't take the ground state's functional, the crystal is relaxed in another. Harmonic vibrations give the ions' part. Against measurements, r²SCAN's electronic permittivity was typically 5% off (HSE06's 2%), at worst 31% high or 66% low, and the top frequency 3%. Across 120 crystals, r²SCAN's static permittivity was typically 4% off below 20, and 21% above. Our DFT code gives the electrons' response and force constants. A repeat uses VASP. Our own scripts take slopes where VASP gives only forces or Berry phases, impose symmetry and sum rules, find the modes, and apply Gonze and Lee's formulas.", "caveats": ["In our tests on other crystals, without a U, PBEsol's electronic permittivity was typically 10% above measurement, and more at narrow gaps."]}, "notes": ["Our DFT code calculated the response to a field and the vibrations at Γ by perturbation theory in PBEsol+U, for the relaxed crystal, in its magnetic order."], "values": {"electronic_permittivity": 5.96, "static_permittivity": 20.1, "refractive_index": 2.441, "birefringence": 0.193, "lowest_optical_vibration_at_Γ_in_cm⁻¹": 191, "highest_vibration_at_Γ_without_the_longitudinal_shift_in_cm⁻¹": 701, "highest_vibration_at_Γ_with_the_longitudinal_shift_in_cm⁻¹": 760}, "structure": {"cell": {"a": 5.013, "c": 13.674}, "sites": [["Ni", "6c", 0, 0, 0.1504], ["Ti", "6c", 0, 0, 0.3565], ["O", "18f", 0.0137, 0.6994, 0.2527]], "relaxed_in": "r²SCAN+D3", "starting_structure": "a measured one from the Crystallography Open Database"}, "notes_on_the_results": {"notes": ["Perturbation theory here doesn't take r²SCAN+D3 with spin, so the crystal was relaxed again in PBEsol+U, with a U of 6.2 eV on Ni. Its cell is then 1.3% larger, and its gap on the k-mesh is 3.05 eV. In our tests on other crystals, without a U, PBEsol's electronic permittivity was typically 10% above measurement, and more at narrow gaps.", "Electronic permittivity ε∞, with the ions held: 6.27 in the plane of a and b and 5.34 along c, with a mean of 5.96. Well below the gap and above the vibrations, the mean gives a refractive index of 2.441, and the birefringence is 0.193, with the lower index for a field along c.", "Born charges in e, as means over directions: Ni +2.40, Ti +5.10 (principal values +3.65, +5.82 and +5.82), O −2.50 (principal values −3.81, −2.38 and −1.31).", "Static permittivity, with the ions free and the cell held: 23.0 in the plane of a and b and 14.3 along c, with a mean of 20.1. Of the 14.1 that the ions add to the mean, 6.70 comes from the vibration at 296 cm⁻¹ (kinetic energy 80% O and 14% Ni), 2.27 from that at 535 cm⁻¹ (86% O and 14% Ti) and 1.87 from that at 279 cm⁻¹ (53% Ni and 44% O). The lowest vibration that adds 0.1 or more is at 232 cm⁻¹ (46% Ni and 45% Ti), and adds 0.56. The polar vibrations' mean frequency, weighted by what each adds and taken over inverse squares, is 326 cm⁻¹.", "Optical vibrations at Γ, without the longitudinal shift, run from 191 to 701 cm⁻¹, and number 27. The lowest one's kinetic energy is 79% Ni and 19% Ti, and the highest one's 98% O. With the field that a long polar wave brings, the highest frequency in any direction is 760 cm⁻¹, and that vibration's kinetic energy is 70% O and 28% Ti."]}, "run_times": {"this_calculation": ["Our DFT code, PBEsol+U single point (20 atoms, 49 k-points, spin-polarised): 33 s on 4 vCPUs (Intel Xeon).", "Our DFT code, PBEsol+U single point (20 atoms, 242 k-points, spin-polarised): 10 s on 16 vCPUs (Intel Xeon).", "Our DFT code, PBEsol+U relaxation (20 atoms, 49 k-points, spin-polarised, 6 steps): 36 s on 16 vCPUs (Intel Xeon).", "Our DFT code, PBEsol+U single point with band energies, 3 runs (20 atoms, 242 k-points, spin-polarised): from 16 s (bands at 30 k-points) to 52 s (bands at 31 k-points) on 16 vCPUs (Intel Xeon), summing to 1.8 min.", "Our DFT code, PBEsol+U DFPT Γ-point phonons, permittivity and Born charges with their ground state (20 atoms, 49 k-points, 128-point k-mesh for the field's response in a reduced basis, spin-polarised): 11 min on 16 vCPUs (Intel Xeon).", "Together these used 3.6 vCPU-hours."]}}